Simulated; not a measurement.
{"material": "Cu(001) on YVO₄(110) (zircon structure)", "family": "metal films on oxides and halides", "design": {"metal": "Cu(001)", "substrate": "YVO4(110)"}, "interface": "Cu(001) on YVO₄(110) (zircon structure)", "metal_structure": "fcc", "model": "A clean film on a clean face, at 0 K. It is strained to a common cell with at least six of its atoms to a layer, and never to a smaller one or a multiple of that, even where the two lattices match, so it usually meets the face at many different sites. The work of adhesion is the work to part them, or twice the metal's surface energy if that is less. The contact angle follows from it by the Young–Dupré equation.", "method": "r²SCAN+rVV10 with PAW at 450 eV, in the DFT code. The learned potential PET-MAD searched for the face's reconstruction and the film's placing, and DFT relaxed the lowest that it found, with the ceramic's lower half held and the film's outer layers rigid. There is no dipole correction. Each material's crystal and surface energy, and an insulator's band edges, were calculated once beforehand, and aren't among this design's timed runs.", "check_against_measurements": {"summary": "The work of adhesion was compared with published wetting, mostly read at second hand (Harding 1970, Ogino 1973, Li 1992, Gladkikh 2015, and others). Nearly all is of liquid drops, whose works were divided by 0.78, the median ratio of the liquids' measured tensions to the calculated surface energies. On 46 pairs, changes were 0.73 J/m² off, against 0.84 for predicting none, but changes of substrate alone were no better than predicting none, and Fe, Co and Ni on silica came out about 1 J/m² too low. So the least change is supported only for a change of metal. A single contact angle, fitted to all pairs, does better, at 0.60. Pairs that reacted in the laboratory were left out, though some are allowed here, such as Ti on MgO. The angle was not scored, and the height and the barrier are unchecked. Three pairs that were found later, on Y₂O₃ and BaTiO₃, were missed by 0.4 to 0.6 J/m², and leave those figures nearly as they are. Only 16 of the listed crystals were compared, so the rest are unchecked, as are films of Sb, Bi and compounds.", "properties": {"work of adhesion": {"bar": "missed, with an error in a change of 0.73 J/m² where at most 0.45 was allowed, and 73% of signs right where 80% were needed", "least_change_taken_as_resolved": "0.8 J/m²"}}, "failed": {"a work of adhesion's change between two substrates": "an error in a change of 0.68 J/m², against a bar of 0.45 and 0.60 for predicting no change"}}, "warnings": ["A barrier below about 1 eV may be no barrier at all, since r²SCAN's Fermi level stops near its own conduction edge, which lies up to 0.8 eV below HSE06's.", "There is no Hubbard U, and no spin unless the metal is a magnet, so electrons that pass to the oxide's cations are poorly described."], "work_of_adhesion_J_per_m2": 0.84, "work_to_part_J_per_m2": 0.84, "work_to_part_before_sides_relax_J_per_m2": 1.08, "work_to_part_by_PET_MAD_J_per_m2": 0.66, "given_back_as_sides_relax_J_per_m2": {"film": 0.06, "ceramic": 0.18}, "contact_angle_degrees": 126, "metal_surface_energy_J_per_m2": 2.02, "ceramic_surface_energy_mean_of_both_faces_J_per_m2": 1.07, "first_layer_above_highest_ceramic_atom_angstrom": 1.72, "first_layer_to_nearest_ceramic_atom": {"Cu–O": {"least_angstrom": 1.96, "mean_angstrom": 2.54, "film_atoms": 15, "film_atoms_near_the_least": 8, "near_means_within_angstrom": 0.35}, "Cu–Y": {"least_angstrom": 2.99, "mean_angstrom": 3.58, "film_atoms": 15, "film_atoms_near_the_least": 4, "near_means_within_angstrom": 0.35}, "Cu–V": {"least_angstrom": 2.95, "mean_angstrom": 3.57, "film_atoms": 15, "film_atoms_near_the_least": 5, "near_means_within_angstrom": 0.35}}, "in_the_top_angstrom_of_a_cell_of_the_bare_face": "2 O and 1 V", "area_angstrom2": 94.5, "film_principal_strains": [0.0313, -0.0362], "angle_as_laid_between_film_shortest_in_plane_bond_and_face_shortest_repeat_degrees": 17.0, "k_mesh": [3, 3, 1], "electron_barrier_with_HSE06_edges_eV": 0.35, "ceramic_HSE06_gap_on_its_mesh_eV": 4.5, "barrier_range_over_the_middle_atoms_eV": 0.23, "barrier_definition": "The bulk's HSE06 conduction edge, lined up on the electrostatic potential at the slab's middle atoms, less the slab's r²SCAN+rVV10 Fermi level. The range is the span of those atoms' line-ups. That span is between single sites of a thin, relaxed slab, and isn't the mean's error. In 173 test designs the innermost atoms alone moved the mean by at most about 0.25 eV.", "bulk_HSE06_and_r2SCAN_edges_seconds_on_16_CPUs": 278, "crystals": ["YVO₄ is indexed in I41/amd, with a = 7.105 Å, c = 6.272 Å, as DFT relaxed it. It started from the Crystallography Open Database's entry 9009764, which PET-MAD relaxed first."], "structure_relaxed_by_PET_MAD": {"cell_angstrom": [[-8.523, 5.32, 0.0], [-0.72, -10.641, 0.0], [0.0, 0.0, 27.71]], "elements": ["O", "O", "O", "O", "O", "O", "Y", "Y", "Y", "V", "V", "V", "O", "O", "O", "O", "O", "O", "O", "O", "O", "O", "O", "O", "Y", "Y", "Y", "V", "V", "V", "O", "O", "O", "O", "O", "O", "O", "O", "O", "O", "O", "O", "Y", "Y", "Y", "V", "V", "V", "O", "O", "O", "O", "O", "O", "O", "O", "O", "O", "O", "O", "Y", "Y", "Y", "V", "V", "V", "O", "O", "O", "O", "O", "O", "Cu", "Cu", "Cu", "Cu", "Cu", "Cu", "Cu", "Cu", "Cu", "Cu", "Cu", "Cu", "Cu", "Cu", "Cu", "Cu", "Cu", "Cu", "Cu", "Cu", "Cu", "Cu", "Cu", "Cu", "Cu", "Cu", "Cu", "Cu", "Cu", "Cu", "Cu", "Cu", "Cu", "Cu", "Cu", "Cu", "Cu", "Cu", "Cu", "Cu", "Cu", "Cu", "Cu", "Cu", "Cu", "Cu", "Cu", "Cu", "Cu", "Cu", "Cu", "Cu", "Cu", "Cu", "Cu", "Cu", "Cu", "Cu", "Cu", "Cu"], "positions_angstrom": [[-0.342, -3.868, 5.5], [-2.943, 1.452, 5.5], [-6.264, -3.868, 5.5], [-2.982, -1.449, 5.501], [-6.303, -6.769, 5.501], [-8.904, -1.449, 5.501], [-4.623, -2.659, 6.578], [-7.224, 2.661, 6.578], [-2.022, -7.98, 6.578], [-0.363, -5.318, 6.372], [-2.964, 0.002, 6.372], [-6.285, -5.318, 6.372], [-7.462, 0.364, 7.326], [-1.539, 0.364, 7.326], [-4.86, -4.957, 7.326], [-4.39, -0.36, 7.323], [-7.712, -5.681, 7.323], [-1.789, -5.681, 7.323], [-3.048, -3.08, 8.087], [-5.649, 2.24, 8.087], [-8.97, -3.08, 8.087], [-0.278, -2.238, 8.085], [-3.599, -7.559, 8.085], [-6.2, -2.238, 8.085], [-3.323, -5.32, 8.95], [-5.924, 0.0, 8.95], [-0.002, 0.0, 8.95], [-1.662, -2.66, 9.0], [-4.263, 2.66, 9.0], [-7.584, -2.66, 9.0], [-1.451, -4.076, 9.915], [-4.052, 1.245, 9.915], [-7.373, -4.076, 9.915], [-1.87, -1.245, 9.915], [-5.191, -6.565, 9.915], [-7.792, -1.245, 9.915], [-4.856, -1.238, 10.618], [-7.412, 4.068, 10.616], [-2.234, -6.566, 10.628], [-6.983, 1.24, 10.624], [-1.828, -9.388, 10.639], [-4.416, -4.073, 10.615], [-0.353, -5.326, 11.478], [-2.982, 0.009, 11.486], [-6.278, -5.323, 11.492], [-4.634, -2.655, 11.521], [-7.206, 2.654, 11.53], [-2.035, -7.973, 11.552], [-3.255, -2.188, 12.429], [-5.858, 3.108, 12.5], [-0.665, -7.533, 12.486], [-8.592, 2.2, 12.425], [-3.402, -8.4, 12.502], [-5.994, -3.118, 12.462], [-1.404, -0.42, 13.155], [-4.711, -5.77, 13.191], [-7.302, -0.483, 13.153], [-1.932, -4.855, 13.127], [-4.535, 0.468, 13.204], [-7.881, -4.861, 13.155], [-1.654, -2.642, 13.894], [-4.278, 2.672, 13.978], [-7.588, -2.676, 13.948], [-3.319, -5.243, 14.067], [-5.925, -0.045, 14.088], [-0.011, -0.017, 14.076], [-8.314, 3.789, 14.857], [-3.048, -6.608, 15.08], [-5.712, -1.527, 14.95], [-3.488, -3.732, 14.876], [-6.214, 1.372, 15.012], [-0.945, -9.219, 15.032], [-12.521, -0.576, 16.817], [-10.13, -1.142, 16.76], [-7.822, -1.741, 16.925], [-14.075, 2.773, 16.732], [-13.17, -2.985, 16.971], [-10.886, -3.716, 16.744], [-8.466, -4.188, 16.787], [-14.755, 0.292, 16.837], [-13.896, -5.378, 16.886], [-11.628, -6.152, 16.886], [-9.296, -6.865, 16.808], [-6.886, -7.462, 16.832], [-11.683, 2.063, 16.776], [-10.09, -9.322, 16.897], [-7.75, -9.923, 16.802], [-13.215, 1.175, 18.56], [-10.93, 0.429, 18.597], [-8.58, -0.214, 18.613], [-6.238, -0.924, 18.622], [-13.97, -1.301, 18.644], [-11.623, -2.045, 18.629], [-9.345, -2.729, 18.605], [-6.998, -3.418, 18.604], [-14.746, -3.807, 18.649], [-12.375, -4.539, 18.636], [-10.056, -5.217, 18.593], [-7.774, -5.903, 18.58], [-13.198, -7.046, 18.597], [-10.859, -7.716, 18.608], [-8.516, -8.374, 18.614], [-12.432, -0.425, 20.43], [-10.111, -1.135, 20.43], [-7.79, -1.844, 20.43], [-13.992, 2.767, 20.43], [-13.192, -2.908, 20.43], [-10.871, -3.618, 20.43], [-8.55, -4.327, 20.43], [-14.752, 0.284, 20.43], [-13.952, -5.391, 20.43], [-11.631, -6.1, 20.43], [-9.31, -6.81, 20.43], [-6.99, -7.519, 20.43], [-11.672, 2.058, 20.43], [-10.07, -9.292, 20.43], [-7.75, -10.002, 20.43], [-13.212, 1.171, 22.21], [-10.891, 0.462, 22.21], [-8.57, -0.248, 22.21], [-6.249, -0.957, 22.21], [-13.972, -1.312, 22.21], [-11.651, -2.021, 22.21], [-9.33, -2.731, 22.21], [-7.01, -3.44, 22.21], [-14.732, -3.795, 22.21], [-12.412, -4.504, 22.21], [-10.091, -5.214, 22.21], [-7.77, -5.923, 22.21], [-13.172, -6.987, 22.21], [-10.851, -7.696, 22.21], [-8.53, -8.406, 22.21]]}, "structure_relaxed_by_DFT": {"cell_angstrom": [[-8.523, 5.32, 0.0], [-0.72, -10.641, 0.0], [0.0, 0.0, 27.71]], "elements": ["O", "O", "O", "O", "O", "O", "Y", "Y", "Y", "V", "V", "V", "O", "O", "O", "O", "O", "O", "O", "O", "O", "O", "O", "O", "Y", "Y", "Y", "V", "V", "V", "O", "O", "O", "O", "O", "O", "O", "O", "O", "O", "O", "O", "Y", "Y", "Y", "V", "V", "V", "O", "O", "O", "O", "O", "O", "O", "O", "O", "O", "O", "O", "Y", "Y", "Y", "V", "V", "V", "O", "O", "O", "O", "O", "O", "Cu", "Cu", "Cu", "Cu", "Cu", "Cu", "Cu", "Cu", "Cu", "Cu", "Cu", "Cu", "Cu", "Cu", "Cu", "Cu", "Cu", "Cu", "Cu", "Cu", "Cu", "Cu", "Cu", "Cu", "Cu", "Cu", "Cu", "Cu", "Cu", "Cu", "Cu", "Cu", "Cu", "Cu", "Cu", "Cu", "Cu", "Cu", "Cu", "Cu", "Cu", "Cu", "Cu", "Cu", "Cu", "Cu", "Cu", "Cu", "Cu", "Cu", "Cu", "Cu", "Cu", "Cu", "Cu", "Cu", "Cu", "Cu", "Cu", "Cu"], "positions_angstrom": [[-0.342, -3.868, 5.5], [-2.943, 1.452, 5.5], [-6.264, -3.868, 5.5], [-2.982, -1.449, 5.501], [-6.303, -6.769, 5.501], [-8.904, -1.449, 5.501], [-4.623, -2.659, 6.578], [-7.224, 2.661, 6.578], [-2.022, -7.98, 6.578], [-0.363, -5.318, 6.372], [-2.964, 0.002, 6.372], [-6.285, -5.318, 6.372], [-7.462, 0.364, 7.326], [-1.539, 0.364, 7.326], [-4.86, -4.957, 7.326], [-4.39, -0.36, 7.323], [-7.712, -5.681, 7.323], [-1.789, -5.681, 7.323], [-3.048, -3.08, 8.087], [-5.649, 2.24, 8.087], [-8.97, -3.08, 8.087], [-0.278, -2.238, 8.085], [-3.599, -7.559, 8.085], [-6.2, -2.238, 8.085], [-3.323, -5.32, 8.95], [-5.924, 0.0, 8.95], [-0.002, 0.0, 8.95], [-1.662, -2.66, 9.0], [-4.263, 2.66, 9.0], [-7.584, -2.66, 9.0], [-1.451, -4.076, 9.915], [-4.052, 1.245, 9.915], [-7.373, -4.076, 9.915], [-1.87, -1.245, 9.915], [-5.191, -6.565, 9.915], [-7.792, -1.245, 9.915], [-4.847, -1.244, 10.566], [-7.413, 4.071, 10.57], [-2.235, -6.567, 10.578], [-6.993, 1.239, 10.574], [-1.828, -9.391, 10.584], [-4.411, -4.082, 10.573], [-0.354, -5.325, 11.496], [-2.978, 0.006, 11.5], [-6.271, -5.325, 11.516], [-4.625, -2.66, 11.484], [-7.212, 2.654, 11.492], [-2.033, -7.976, 11.511], [-3.253, -2.205, 12.4], [-5.867, 3.09, 12.467], [-0.666, -7.548, 12.446], [-8.591, 2.214, 12.398], [-3.389, -8.397, 12.474], [-5.98, -3.111, 12.432], [-1.42, -0.429, 13.104], [-4.73, -5.798, 13.156], [-7.318, -0.492, 13.096], [-1.92, -4.85, 13.071], [-4.525, 0.468, 13.123], [-7.854, -4.852, 13.099], [-1.648, -2.639, 13.902], [-4.278, 2.652, 13.965], [-7.587, -2.681, 13.94], [-3.317, -5.239, 14.002], [-5.916, -0.069, 14.009], [-0.004, -0.016, 14.0], [-8.335, 3.818, 14.829], [-3.031, -6.556, 15.068], [-5.728, -1.538, 14.894], [-3.456, -3.747, 14.848], [-6.165, 1.316, 14.987], [-0.917, -9.251, 14.994], [-12.55, -0.6, 16.779], [-10.123, -1.13, 16.727], [-7.824, -1.73, 16.884], [-14.076, 2.789, 16.686], [-13.185, -2.992, 16.915], [-10.904, -3.716, 16.721], [-8.462, -4.154, 16.755], [-14.76, 0.311, 16.792], [-13.885, -5.367, 16.857], [-11.636, -6.139, 16.841], [-9.326, -6.918, 16.764], [-6.883, -7.43, 16.805], [-11.664, 2.087, 16.735], [-10.089, -9.335, 16.862], [-7.756, -9.907, 16.761], [-13.211, 1.183, 18.501], [-10.944, 0.42, 18.537], [-8.581, -0.217, 18.57], [-6.234, -0.915, 18.562], [-13.972, -1.297, 18.599], [-11.628, -2.041, 18.574], [-9.354, -2.728, 18.557], [-6.996, -3.409, 18.554], [-14.75, -3.802, 18.599], [-12.377, -4.527, 18.591], [-10.053, -5.21, 18.53], [-7.784, -5.9, 18.526], [-13.204, -7.038, 18.545], [-10.864, -7.716, 18.561], [-8.51, -8.37, 18.566], [-12.432, -0.424, 20.358], [-10.111, -1.133, 20.358], [-7.79, -1.842, 20.358], [-13.993, 2.769, 20.358], [-13.192, -2.906, 20.358], [-10.871, -3.616, 20.358], [-8.55, -4.325, 20.358], [-14.753, 0.286, 20.358], [-13.952, -5.389, 20.358], [-11.632, -6.098, 20.358], [-9.311, -6.808, 20.358], [-6.99, -7.517, 20.358], [-11.672, 2.059, 20.358], [-10.071, -9.291, 20.358], [-7.75, -10.0, 20.358], [-13.212, 1.173, 22.138], [-10.892, 0.463, 22.138], [-8.571, -0.246, 22.138], [-6.25, -0.956, 22.138], [-13.972, -1.31, 22.138], [-11.652, -2.019, 22.138], [-9.331, -2.729, 22.138], [-7.01, -3.438, 22.138], [-14.733, -3.793, 22.138], [-12.412, -4.502, 22.138], [-10.091, -5.212, 22.138], [-7.77, -5.921, 22.138], [-13.172, -6.985, 22.138], [-10.851, -7.694, 22.138], [-8.53, -8.404, 22.138]]}, "run_times": ["search of a film's placings with PET-MAD (132 atoms): 146 s on 16 vCPUs (Intel Xeon).", "r²SCAN+rVV10 relaxation of a slab, 5 runs (60 to 132 atoms): 38 to 421 s each on 16 vCPUs (AMD EPYC, Intel Xeon).", "r²SCAN+rVV10 levels of a slab (132 atoms): 122 s on 16 vCPUs (AMD EPYC)."]}